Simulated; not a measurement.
{"formula": "Yb4Al6PoO12", "space_group": "I-43m", "property": "orbital make-up of the electronic states", "method": {"name": "r²SCAN, with Löwdin's projections of the states", "program": "our DFT code", "known_error": "In our tests on 61 crystals, our DFT code and VASP agreed within 0.05 eV on a centre and 1 point on a share nine times in ten, but another choice of orbitals often changes a share by 10 to 60% of itself, and typically moves a centre by 0.1 eV, or by 0.3 for an early metal's d and 0.7 for a metal's p."}, "notes": ["Our DFT code projects the states on free atoms' orbitals, made orthogonal by Löwdin's method, and our own script averages over energy, so counts and shares are approximate.", "A shell's centre is the mean energy of the middle 80% of its filled states, over all its element's atoms, and its marks are the means around their 10% and 90% points. Its count includes its share of the bonds, so a formally empty shell has one too.", "What a shell has below the lowest energy that is counted, as in the 2s bands of N, O and F, is left out, so its count can be short.", "Energies are from the valence-band top, and states are counted down to −12 eV. A shell may have gaps between its marks, so its centre is a mean and needn't be a level. Weight in a distant band can pull a mark far out, and the centre too.", "The shares of the highest filled and the lowest empty state are means over any states that are degenerate with them. Those within 0.3 eV can differ, since a flatter band nearby can outweigh that state.", "The d shell of Yb is wide enough to take in part of the neighbours' states, so its weight in the filled states can be too high.", "These states are calculated without spin–orbit coupling, which would split Po 6p and Yb 4f, and could mix or swap the make-up of the band edges.", "The remaining notes are on the crystal's structure and ground state.", "Nearly all the compounds of Po from which the hull is built are copies of like elements' compounds, so a missing competing phase is likelier than usual.", "r²SCAN binds trivalent Yb too weakly, by about 0.6 eV for each Yb atom beyond its usual error, and divalent YbCl₂ by 0.4, in our tests against measurement.", "r²SCAN puts ytterbium's filled 4f states too high, so the real gap may be much wider than r²SCAN's.", "The ground state's two gaps alone don't show whether spin–orbit coupling has inverted the bands.", "With spin–orbit coupling a gap in r²SCAN is usually too narrow, unless the bands are inverted, so it needn't be nearer the real one than the gap without."], "caution": "Some of these results are doubtful; see the notes after them.", "structure": {"cell": {"a": 9.19}, "sites": [["Yb", "8c", 0.1984, 0.1984, 0.1984], ["Al", "12d", 0.25, 0.5, 0], ["Po", "2a", 0, 0, 0], ["O", "24g", 0.1499, 0.1499, 0.4377]], "relaxed_in": "r²SCAN", "starting_structure": "a guess, made by putting other elements into another crystal's structure, with its cell estimated from like compounds, by learned potentials and a fit to DFT's volumes"}, "values": {"filled_shells": {"Yb 5d": {"electrons_per_atom": 0.9, "centre_eV": -5.79, "lower_mark_eV": -8.7, "upper_mark_eV": -3.1}, "Yb 4f": {"electrons_per_atom": 13.9, "centre_eV": -0.09, "lower_mark_eV": -0.2, "upper_mark_eV": 0.0}, "Al 3p": {"electrons_per_atom": 0.7, "centre_eV": -7.59, "lower_mark_eV": -8.8, "upper_mark_eV": -5.9}, "Po 6p": {"electrons_per_atom": 4.6, "centre_eV": -3.56, "lower_mark_eV": -3.7, "upper_mark_eV": -3.5}, "O 2p": {"electrons_per_atom": 5.2, "centre_eV": -6.74, "lower_mark_eV": -9.0, "upper_mark_eV": -5.4}}, "shares_within_0.3_eV_of_the_valence_band_top_percent": {"Yb 4f": 99}, "shares_within_0.3_eV_of_the_conduction_band_bottom_percent": {"Yb 4f": 47, "Yb 5d": 3, "O 2p": 2, "Al 3p": 2, "Po 6p": 1, "the rest": 45}, "shares_of_the_highest_filled_state_percent": {"Yb 4f": 98, "O 2p": 1, "the rest": 1}, "shares_of_the_lowest_empty_state_percent": {"Yb 4f": 76, "Yb 5d": 1, "O 2p": 1, "the rest": 22}}, "ground_state": {"method": "r²SCAN", "program": "our DFT code", "energy_above_hull_meV_per_atom": 9, "magnetic_order": "none"}, "notes_on_the_results": {"notes": ["The rest of the states lies in shells that aren't named, such as most elements' outer s, or in no orbital, as between the atoms. At the conduction-band bottom it is so large that the named shells are a poor description. Most metals' empty p shells aren't projected on, so their neighbours' counts and shares take in part of that weight."]}, "run_times": {"this_property": ["Our DFT code, r²SCAN single point with density of states (23 atoms, 5×5×5 k-mesh, 9×9×9 k-mesh for the density of states): 44 s on 16 vCPUs (Intel Xeon)."]}}